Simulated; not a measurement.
{"formula": "ZnH2Se2O8", "space_group": "P2_1/c", "property": "electric field gradients and quadrupole couplings", "method": {"name": "r²SCAN", "program": "dft", "known_error": "In our tests on 74 crystals, 83 quadrupole couplings of various elements lay typically 10% from the measured ones, and within 25% four times in five, though small ones can be far off."}, "notes": ["The gradients are for atoms at rest. Vzz is the tensor's principal value of largest size. A coupling is the size of eQVzz/h, for the isotope's tabulated quadrupole moment Q (Stone, IAEA, INDC(NDS)-0833, 2021). A site's number counts its element's sites in the structure's order.", "Our tests had no ²H. Where water or a CH₃, NH₃ or NH₄ group turns, a measured coupling is an average, and can be far smaller.", "The remaining notes are on the crystal's structure and ground state.", "The gap in r²SCAN is typically 20 to 30% too narrow, by our tests."], "caution": "Some of these results are doubtful; see the notes after them.", "values": {"sites": {"Zn": {"Vzz_1e21_V_per_m2": 2.23, "asymmetry": 0.39, "Vzz_axis": "towards a neighbouring O", "isotope": "67Zn", "quadrupole_coupling_size_MHz": 6.57, "highest_NQR_line_MHz": 1.92}, "H": {"Vzz_1e21_V_per_m2": 2.81, "asymmetry": 0.2, "isotope": "2H", "quadrupole_coupling_size_MHz": 0.194, "highest_NQR_line_MHz": 0.155}, "Se": {"Vzz_1e21_V_per_m2": 7.29, "asymmetry": 0.33}, "O1": {"Vzz_1e21_V_per_m2": 18.4, "asymmetry": 0.13, "isotope": "17O", "quadrupole_coupling_size_MHz": 11.4, "highest_NQR_line_MHz": 3.41}, "O2": {"Vzz_1e21_V_per_m2": -15.7, "asymmetry": 0.99, "isotope": "17O", "quadrupole_coupling_size_MHz": 9.74, "highest_NQR_line_MHz": 2.58}, "O3": {"Vzz_1e21_V_per_m2": 18.1, "asymmetry": 0.3, "isotope": "17O", "quadrupole_coupling_size_MHz": 11.2, "highest_NQR_line_MHz": 3.31}, "O4": {"Vzz_1e21_V_per_m2": 18.4, "asymmetry": 0.23, "isotope": "17O", "quadrupole_coupling_size_MHz": 11.4, "highest_NQR_line_MHz": 3.38}}}, "structure": {"cell": {"a": 5.053, "b": 8.673, "c": 8.266, "beta": 118.89}, "sites": [["Zn", "2a", 0, 0, 0], ["H", "4e", 0.4277, 0.0092, 0.6429], ["Se", "4e", 0.3305, 0.6833, 0.2852], ["O", "4e", 0.0388, 0.6347, 0.3068], ["O", "4e", 0.3086, 0.5883, 0.0965], ["O", "4e", 0.3138, 0.6353, 0.7253], ["O", "4e", 0.3474, 0.1442, 0.0333]], "relaxed_in": "r²SCAN", "starting_structure": "a measured one from the Crystallography Open Database"}, "ground_state": {"method": "r²SCAN", "program": "dft", "energy_above_hull_meV_per_atom": 15, "magnetic_order": "none"}, "notes_on_the_results": {"notes": ["Where the asymmetry is near 1, Vzz's sign and axis say little."]}, "run_times": {"this_property": ["r²SCAN single point with electric field gradients (26 atoms, 120 k-points): 9 s on 16 vCPUs (AMD EPYC)."]}}